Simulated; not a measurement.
{"material": "AuCd", "space_group": "Pm-3m (221)", "method": "Plane-wave PAW DFT in our DFT code, on a perfect, fully ordered crystal, which may really be disordered, or stable only at another pressure or temperature. The main method, r²SCAN, relaxed it at 0 K within its space group, and searched its primitive cell for a lower electronic or magnetic state. Its Fermi surface is in r²SCAN, PBEsol, LAK (the meta-GGA of Lebeda, Aschebrock and Kümmel), HSE06 and r²SCAN with spin–orbit coupling, all from that structure and any moments, with no further search. Spin–orbit coupling is left out unless it's named. The interpolated bands were cut into sheets at a row of energies, for a thermal mean at 295 K, and Chambers's formula was summed over the electrons' semiclassical orbits on them, without magnetic breakdown. Except in any section on phonons, the scattering isn't calculated. Every state is assumed to have either the same mean free path λ or the same relaxation time, whose size then cancels from the weak-field Hall coefficient.", "definitions": "The Hall tensor R is that of E = (R B) × J, and is negative for electrons. Its mean is a third of its trace. The Hall density is 1/|eR|, from that mean, and counts the carriers only for a single round pocket. ρλ is the resistivity times an equal path, and its mean is that of the mean conductivity. The Hall mobility is the size of the mean R over the mean resistivity, so in an anisotropic metal it mixes directions. It's left out where the anisotropy is extreme, or puts it above the mobility for every choice of axes. The ballistic conductance is per area of the named plane. x lies along a, y in the plane of a and b, and z at right angles to both.", "tests": "Our tests, as shares of a Hall tensor's largest component (or of 0.5e-10 m³/C, if that is more), for assumed scattering: in the main method, finer meshes and sheets moved about 4,000 metals' tensors at 0 K by a median 0.3%, about one in 100 by over 10%, and the worst by 56%. Our own sum over the triangles stands in for the orbits where the usual sheets failed, where ρλ differs over tenfold between directions, or where the tensors at 0 and 295 K lie very far apart. In PBEsol, VASP with BoltzTraP2 repeated 131 cells of up to 8 atoms within a median 2.5% for equal paths and 5% for equal times, though a tenth were over about 20% off, and the worst 73%. The finer settings moved the mean transverse magnetoresistance at 100 T nm by a median 0.3% of itself and up to 20%, where it's over 0.001%. HSE06's k-mesh is twice as coarse as the others', and neither it nor the phonons' meshes were tested.", "lab_check": "Our Hall coefficients missed their lab check, which was fixed beforehand for equal paths. In 15 nonmagnetic compounds at room temperature, two of them silicides and none an aluminide, the main method's differed from the measured ones by a median 59%, with one sign wrong, and 5 of 14 elements' signs were wrong too. For equal times the compounds' differed by 57%, with no sign wrong. With the phonons' own scattering they differed by 39%, with no sign wrong, in the 14 that gave a value. Most of the measurements are of films or were read off figures, and three doubtful ones were left out. Other studies of three of our worst misses, which we looked for only afterwards, differ from those used by up to tenfold and lie nearer to ours, so these figures may overstate our errors up to twofold.", "series": ["The Au–Cd system: Hall coefficients", "Crystals in Pm-3m with 1 Cd and 1 X in the primitive cell: Hall coefficients", "Crystals in Pm-3m with 1 Au and 1 X in the primitive cell: Hall coefficients"], "doubts": ["Some of these results are doubtful; see the notes after them."], "with_the_phonons'_scattering": {"method": "The linearised Boltzmann equation was solved at 295 K, at each functional's own 0 K lattice and without spin–orbit coupling, with harmonic phonons and their couplings from density-functional perturbation theory. It leaves out thermal expansion, anharmonicity, defects and all other scattering. The mean free path is ρλ over the resistivity, averaged over three axes.", "no_result": {"r²SCAN": "Its harmonic phonons have imaginary modes, of up to 2.9i meV, beside which the scattering has no converged value.", "PBEsol": "Its harmonic phonons have imaginary modes, of up to 3.2i meV, beside which the scattering has no converged value.", "RPBE": "Its harmonic phonons have imaginary modes, of up to 2.6i meV, beside which the scattering has no converged value."}}, "Hall_coefficient_at_295_K_for_assumed_scattering_1e-10_m3_C": {"r²SCAN": {"equal_mean_free_paths": 0.412, "equal_relaxation_times": -0.064}, "PBEsol": {"equal_mean_free_paths": 0.421, "equal_relaxation_times": -0.023}, "LAK": {"equal_mean_free_paths": 0.397, "equal_relaxation_times": -0.116}, "HSE06": {"equal_mean_free_paths": 0.475, "equal_relaxation_times": 0.001}, "r²SCAN with spin–orbit coupling": {"equal_mean_free_paths": 0.392, "equal_relaxation_times": -0.086}}, "its_mean_for_equal_paths": {"sign": "All 5 methods with a value have it positive, though they share that assumption.", "range_across_methods_1e-10_m3_C": 0.083, "as_percent_of_their_mean_size": 20.0, "equal_times_give_the_opposite_sign_in": ["r²SCAN", "LAK", "r²SCAN with spin–orbit coupling"]}, "from_that_mean": {"PBEsol": {"sign": "as of holes", "Hall_density_1e22_per_cm3": 14.8, "Hall_density_per_atom": 2.79, "Hall_mobility_for_each_nm_of_path_cm2_V_s": 0.455}, "HSE06": {"sign": "as of holes", "Hall_density_1e22_per_cm3": 13.1, "Hall_density_per_atom": 2.47, "Hall_mobility_for_each_nm_of_path_cm2_V_s": 0.51}}, "by_band_in_r²SCAN_for_equal_paths": {"about": "The bands near the Fermi level, upwards in energy, but for those with next to no part. Two that a screw axis sticks together on a face of the zone count as one.", "bands": [{"percent_of_the_conductivity": 11.8, "part_of_the_mean_Hall_coefficient_1e-10_m3_C": 0.531}, {"percent_of_the_conductivity": 88.2, "part_of_the_mean_Hall_coefficient_1e-10_m3_C": -0.119}]}, "magnetoresistance": {"about": "The rise of the resistivity in a field, in % and to no finer than 0.001, for equal paths. It depends only on the field times the path. A mean is over fields and currents along x, y and z. These values have no lab check.", "transverse_mean": {"r²SCAN": {"100 T nm": 0.44, "1000 T nm": 17.0}, "PBEsol": {"100 T nm": 0.43, "1000 T nm": 17.0}, "LAK": {"100 T nm": 0.45, "1000 T nm": 17.0}, "HSE06": {"100 T nm": 0.42, "1000 T nm": 17.0}, "r²SCAN with spin–orbit coupling": {"100 T nm": 0.4, "1000 T nm": 17.0}}, "longitudinal_mean": {"r²SCAN": {"100 T nm": 0.18, "1000 T nm": 6.5}, "PBEsol": {"100 T nm": 0.18, "1000 T nm": 6.4}, "LAK": {"100 T nm": 0.19, "1000 T nm": 6.5}, "HSE06": {"100 T nm": 0.17, "1000 T nm": 6.5}, "r²SCAN with spin–orbit coupling": {"100 T nm": 0.2, "1000 T nm": 6.9}}}, "Fermi_surface": {"r²SCAN": {"rho_lambda_1e-16_ohm_m2": 9.29, "mean_speed_1e5_m_s": 15.9, "ballistic_conductance_1e15_S_m2": {"(001)": 0.814, "(110)": 0.795, "(111)": 0.827}}, "PBEsol": {"rho_lambda_1e-16_ohm_m2": 9.27, "mean_speed_1e5_m_s": 15.1, "ballistic_conductance_1e15_S_m2": {"(001)": 0.818, "(110)": 0.797, "(111)": 0.828}}, "LAK": {"rho_lambda_1e-16_ohm_m2": 9.34, "mean_speed_1e5_m_s": 16.0, "ballistic_conductance_1e15_S_m2": {"(001)": 0.808, "(110)": 0.793, "(111)": 0.825}}, "HSE06": {"rho_lambda_1e-16_ohm_m2": 9.32, "mean_speed_1e5_m_s": 17.6, "ballistic_conductance_1e15_S_m2": {"(001)": 0.809, "(110)": 0.791, "(111)": 0.827}}, "r²SCAN with spin–orbit coupling": {"rho_lambda_1e-16_ohm_m2": 9.39, "mean_speed_1e5_m_s": 15.5, "ballistic_conductance_1e15_S_m2": {"(001)": 0.805, "(110)": 0.787, "(111)": 0.819}}}, "at_0_K": {"Hall_coefficient_1e-10_m3_C": {"r²SCAN": {"equal_mean_free_paths": 0.412, "equal_relaxation_times": -0.064}}, "largest_change_of_a_component_with_finer_meshes_and_sheets_in_r²SCAN": {"equal_mean_free_paths": {"1e-10_m3_C": 0.001, "percent_of_the_largest_component": 0.2}, "equal_relaxation_times": {"1e-10_m3_C": 0.0, "percent_of_the_largest_component": 0.7}}}, "copper_calculated_likewise": {"Hall_coefficient_at_295_K_1e-10_m3_C": {"with_the_phonons'_scattering": {"r²SCAN": -0.399, "PBEsol": -0.389, "RPBE": -0.477}, "equal_mean_free_paths": {"r²SCAN": -0.357, "PBEsol": -0.358, "LAK": -0.35, "HSE06": -0.375}, "equal_relaxation_times": {"r²SCAN": -0.452, "PBEsol": -0.453, "LAK": -0.444, "HSE06": -0.472}}, "transverse_magnetoresistance_at_100_T_nm_percent": {"r²SCAN": 0.027, "PBEsol": 0.027, "LAK": 0.027, "HSE06": 0.028}}, "structure_in_r²SCAN": {"conventional_cell": {"lengths_A": [3.3522, 3.3522, 3.3522], "angles_deg": [90.0, 90.0, 90.0]}, "primitive_vectors_A": [[3.3522, 0.0, 0.0], [0.0, 3.3522, 0.0], [0.0, 0.0, 3.3522]], "fractional_sites": [["Au", 0.0, 0.0, 0.0], ["Cd", 0.5, 0.5, 0.5]]}, "notes_on_the_results": {"doubts": ["Its lattice has imaginary harmonic phonons at 295 K in r²SCAN, PBEsol and RPBE, of up to 3.2i meV. Whether the real crystal keeps this structure wasn't calculated.", "The mean Hall coefficient's sign depends on the scattering: r²SCAN's for equal paths is the opposite of that for equal times, and so may be wrong."]}, "run_times": ["r²SCAN relaxation of the crystal, with a search for lower electronic states, in our DFT code (2 atoms): 15 s on 32 vCPUs (AMD EPYC).", "r²SCAN Fermi sheets at 295 K, with their orbits in a magnetic field, in our DFT code (2 atoms): 46 s on 16 vCPUs (Intel Xeon).", "r²SCAN Fermi sheets at 0 K, with their orbits in a magnetic field, in our DFT code, 2 runs (2 atoms): 13 to 21 s each on 16 vCPUs (AMD EPYC, Intel Xeon).", "PBEsol Fermi sheets at 295 K, with their orbits in a magnetic field, in our DFT code (2 atoms): 19 s on 16 vCPUs (AMD EPYC).", "LAK Fermi sheets at 295 K, with their orbits in a magnetic field, in our DFT code (2 atoms): 25 s on 16 vCPUs (AMD EPYC).", "HSE06 Fermi sheets at 295 K, with their orbits in a magnetic field, in our DFT code (2 atoms): 43 s on 16 vCPUs (Intel Xeon).", "r²SCAN with spin–orbit coupling Fermi sheets at 295 K, with their orbits in a magnetic field, in our DFT code (2 atoms): 135 s on 16 vCPUs (Intel Xeon).", "r²SCAN phonons and their Hall coefficient, in our DFT code (2 atoms): 692 s on 32 vCPUs (Intel Xeon).", "PBEsol relaxation of the crystal, with a search for lower electronic states, in our DFT code (2 atoms): 19 s on 32 vCPUs (Intel Xeon).", "PBEsol phonons and their Hall coefficient, in our DFT code (2 atoms): 176 s on 32 vCPUs (Intel Xeon).", "RPBE relaxation of the crystal, with a search for lower electronic states, in our DFT code (2 atoms): 12 s on 32 vCPUs (AMD EPYC).", "RPBE phonons and their Hall coefficient, in our DFT code (2 atoms): 361 s on 32 vCPUs (Intel Xeon)."]}